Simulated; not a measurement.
{"conductor": "Hf (hcp)", "boundary": "(32-52) twin boundary", "disorientation_deg": 31, "series": ["The resistance of grain boundaries in Hf (hcp): twins by 180° about the boundary's normal", "The resistance of the (32-52) twin boundary in hcp conductors"], "method": "Landauer transmission at zero bias between two semi-infinite perfect crystals, from plane-wave PAW DFT in our DFT code, in r²SCAN, PBEsol, LAK (the meta-GGA of Lebeda, Aschebrock and Kümmel) and PBEsol+SOC (with spin–orbit coupling), all on one structure. The junction's potential comes from a slab of 176 atoms, with about 15 Å or more of each crystal, k-points that span 38 Å or more, a Gaussian smearing of 0.1 eV and no search for lower electronic states. Each crystal's potential comes from a bulk run of its own. The plane waves fade out smoothly around 330 eV in r²SCAN, 300 eV in PBEsol, 570 eV in LAK and 300 eV in PBEsol+SOC. The conductance per area, G, is averaged over the electrons' energies at 300 K, with the atoms at rest, and is summed over 553 inequivalent k-points in r²SCAN, which the program refined. With G₁ and G₂ the perfect crystals' ballistic conductances, the specific resistance is 1/G − (1/G₁ + 1/G₂)/2, a formula that takes the arriving electrons' directions to be randomised. 1 fΩ m² is 10⁻¹⁵ Ω m². In r²SCAN, PBEsol, LAK and PBEsol+SOC we left out the program's second self-consistent run, at 300 K and on refined k-points.", "structure_found_by": "The clean boundary is flat, ordered and at 0 K. 11,843 trials on interatomic potentials, ranked by the learned potential PET-MAD, proposed its forms. r²SCAN relaxed the best in a periodic bicrystal, whose boundaries are about 12 Å apart, and this is the lowest that ended soundly, or the simplest that ties with it. It was then set between two perfect crystals at r²SCAN's lattice, which were held at the offset of that bicrystal's grains, and r²SCAN relaxed the 24 Å between them again, in a slab with about 7 Å or more of each.", "tests": "On 15 ordered grain boundaries in 11 conductors, 25 Å of each crystal in the slab changed the resistance by at most 0.5%. Relaxing a region about 10 Å thicker around each of those boundaries changed its resistance by at most 2%. As a second code, SIESTA with TBtrans repeated 200 of our smaller ordered boundaries in PBEsol, on the same structures and by the same formula. Of those, 95 had a guest, and 183 were drawn at random. It gave no result on 2 more. Our DFT code's whole resistance differed from SIESTA's by a median 1.3%, and by at most 20%.", "lab_check": "This method missed its lab check. As a share of what measured polycrystals show for each boundary crossed, which is itself uncertain by up to twofold, the median resistance of clean coincidence boundaries was about 90% in Al, 20% in Cu and 20% in Ni. Against less certain measurements it was about 50% in Au and 80% in Mo. Aluminium's coherent twin resisted 9 times as much as in its one measurement, in each of two programs. Earlier studies by this method missed too, as real boundaries in bulk metals resisted more than the calculated ones.", "doubts": ["Some of these results are doubtful; see the notes after them."], "results": {"r²SCAN": {"specific_resistance_fOhm_m2": 2.53, "conductance_per_fOhm_m2": 0.2238, "perfect_crystal's_ballistic_conductance_per_fOhm_m2": 0.517, "percent_of_channels_reflected": 56.7, "program's_estimate_of_the_k_sum's_error_in_the_conductance_percent": 0.7}, "PBEsol": {"specific_resistance_fOhm_m2": 2.37, "conductance_per_fOhm_m2": 0.2346, "perfect_crystal's_ballistic_conductance_per_fOhm_m2": 0.528, "percent_of_channels_reflected": 55.6, "program's_estimate_of_the_k_sum's_error_in_the_conductance_percent": 0.7}, "LAK": {"specific_resistance_fOhm_m2": 2.66, "conductance_per_fOhm_m2": 0.2163, "perfect_crystal's_ballistic_conductance_per_fOhm_m2": 0.509, "percent_of_channels_reflected": 57.5, "program's_estimate_of_the_k_sum's_error_in_the_conductance_percent": 0.8}, "PBEsol+SOC": {"specific_resistance_fOhm_m2": 2.39, "conductance_per_fOhm_m2": 0.23, "perfect_crystal's_ballistic_conductance_per_fOhm_m2": 0.51, "percent_of_channels_reflected": 54.9, "program's_estimate_of_the_k_sum's_error_in_the_conductance_percent": 0.8}}, "range_across_methods_as_percent_of_their_mean": 11.7, "resistivity_that_one_such_boundary_across_a_line_every_10_nm_would_add_uOhm_cm": {"r²SCAN": 25.3, "PBEsol": 23.7, "LAK": 26.6, "PBEsol+SOC": 23.9}, "copper_calculated_likewise": {"boundary": "Σ5 (210)[001] symmetric tilt boundary", "specific_resistance_fOhm_m2": {"r²SCAN": 0.142, "PBEsol": 0.14, "LAK": 0.146}, "this_boundary's_over_that": {"r²SCAN": 18, "PBEsol": 17, "LAK": 18}}, "the_boundary": {"about": "In r²SCAN, for the clean boundary in the periodic bicrystal. A bond joins atoms within 3.84 Å. An atom is disturbed if its neighbours lie, as a root mean square, over a tenth of the shortest bond from their places in either grain. The grains are distorted even in their middles, so the bicrystal's two boundaries interact. ", "lattice_constants_A": [3.198, 3.198, 5.047], "energy_J_m2": 0.942, "excess_volume_A3_per_A2": 0.02, "repeat's_area_A2": 72.6, "the_boundary's_plane_is": "a glide plane", "disturbed_atoms_per_nm2": 30.3, "net_bonds_missing_per_nm2": -5.5, "shortest_distances_A": {"bicrystal": {"Hf–Hf": 2.81}, "bulk": {"Hf–Hf": 3.13}}}, "its_electrons": {"method": "r²SCAN", "percent_reflected_at_0.15_eV_below_the_Fermi_level_at_it_and_0.15_eV_above": [56, 57, 61]}, "structure": {"repeat_in_the_plane_A": [[5.9747, 0.0, 0.0], [0.8743, 12.1436, 0.0]], "lower_crystal": {"fills_the_heights_below_A": 0.319, "vectors_A": [[5.9747, 0.0, 0.0], [0.8743, 12.1436, 0.0], [-2.5684, -4.8698, 0.6162]], "atoms_A": [["Hf", 1.293, 7.484, 6.379], ["Hf", 2.568, 4.659, 5.968]]}, "atoms_between_A": [["Hf", 5.126, 12.06, 0.414], ["Hf", 2.987, 2.74, 0.837], ["Hf", 2.566, 7.176, 1.032], ["Hf", 1.285, 10.019, 1.437], ["Hf", 5.971, 2.319, 1.675], ["Hf", 4.706, 5.132, 2.058], ["Hf", 4.267, 9.591, 2.256], ["Hf", 2.125, 0.284, 2.692], ["Hf", 1.726, 4.709, 2.913], ["Hf", 6.405, 7.545, 3.263], ["Hf", 5.981, 12.004, 3.5], ["Hf", 3.839, 2.667, 3.949], ["Hf", 3.428, 7.1, 4.104], ["Hf", 2.131, 9.959, 4.496], ["Hf", 0.848, 2.257, 4.798], ["Hf", 5.572, 5.054, 5.124], ["Hf", 5.119, 9.518, 5.296], ["Hf", 2.978, 0.215, 5.778], ["Hf", 2.607, 4.639, 6.057], ["Hf", 1.286, 7.476, 6.276], ["Hf", 0.855, 11.944, 6.576], ["Hf", 4.32, 7.027, 7.147], ["Hf", 4.682, 2.583, 7.099], ["Hf", 2.969, 9.91, 7.515], ["Hf", 1.707, 2.162, 7.9], ["Hf", 5.968, 9.483, 8.29], ["Hf", 6.337, 4.871, 8.17], ["Hf", 3.802, 0.137, 8.897], ["Hf", 2.082, 7.434, 9.15], ["Hf", 3.295, 4.528, 9.409], ["Hf", 1.699, 11.855, 9.67], ["Hf", 5.279, 6.731, 10.118], ["Hf", 5.603, 2.518, 10.199], ["Hf", 3.873, 9.68, 10.45], ["Hf", 2.721, 2.055, 11.272], ["Hf", 1.043, 9.357, 11.297], ["Hf", 2.882, 6.985, 11.773], ["Hf", 1.11, 4.514, 11.917], ["Hf", 5.486, 11.749, 12.017], ["Hf", 2.499, 11.749, 12.676], ["Hf", 4.098, 4.514, 12.776], ["Hf", 5.869, 6.985, 12.92], ["Hf", 4.031, 9.357, 13.395], ["Hf", 5.708, 2.055, 13.42], ["Hf", 0.886, 9.68, 14.243], ["Hf", 2.616, 2.518, 14.494], ["Hf", 2.291, 6.731, 14.575], ["Hf", 4.686, 11.855, 15.023], ["Hf", 6.282, 4.528, 15.284], ["Hf", 5.069, 7.434, 15.543], ["Hf", 0.815, 0.137, 15.796], ["Hf", 3.349, 4.871, 16.522], ["Hf", 2.98, 9.483, 16.403], ["Hf", 4.694, 2.162, 16.793], ["Hf", 5.956, 9.91, 17.178], ["Hf", 1.695, 2.583, 17.594], ["Hf", 1.333, 7.027, 17.546], ["Hf", 3.842, 11.944, 18.117], ["Hf", 4.274, 7.476, 18.417], ["Hf", 5.594, 4.639, 18.636], ["Hf", 5.966, 0.215, 18.915], ["Hf", 2.132, 9.518, 19.397], ["Hf", 2.585, 5.054, 19.569], ["Hf", 3.835, 2.257, 19.895], ["Hf", 5.119, 9.959, 20.197], ["Hf", 6.416, 7.1, 20.589], ["Hf", 0.852, 2.667, 20.744], ["Hf", 2.994, 12.004, 21.193], ["Hf", 3.418, 7.545, 21.43], ["Hf", 4.713, 4.709, 21.78], ["Hf", 5.112, 0.284, 22.001], ["Hf", 1.28, 9.591, 22.437], ["Hf", 1.719, 5.132, 22.635], ["Hf", 2.984, 2.319, 23.018], ["Hf", 4.272, 10.019, 23.256], ["Hf", 5.554, 7.176, 23.661], ["Hf", 5.975, 2.74, 23.855], ["Hf", 2.139, 12.06, 24.279]], "upper_crystal": {"fills_the_heights_above_A": 24.374, "vectors_A": [[-5.9747, 0.0, 0.0], [-0.8743, -12.1436, 0.0], [2.5684, 4.8698, 0.6162]], "atoms_A": [["Hf", 5.556, 4.659, 18.725], ["Hf", 4.281, 7.484, 18.314]]}}, "notes_on_the_results": {"doubts": ["Few or none of the search's random starts led straight to this form, so a lower one may well exist.", "The bicrystal in which it was searched was distorted even in its grains' middles, so thicker grains may have another form."]}, "run_times": ["r²SCAN relaxation between two leads, in our DFT code (124 atoms): 677 s on 32 vCPUs (AMD EPYC 9755).", "r²SCAN transmission in our DFT code (176 atoms): 212 s on one H100.", "PBEsol transmission in our DFT code (176 atoms): 266 s on one H100.", "LAK transmission in our DFT code (176 atoms): 321 s on one H100.", "PBEsol+SOC transmission in our DFT code (176 atoms): 1,762 s on one H100."]}